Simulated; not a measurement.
{"stack_from_the_bottom_up": "Ti-terminated TiN(111) | Al-terminated CuAl2(110)", "subject": "The electrical resistance and the adhesion of a clean, sharp join of two conductors, as at the floor of a via in a chip's wiring.", "series": ["Sharp joins of CuAl2 and TiN (what changes is their faces or their orientation, and with those the strains of the match)", "Sharp joins with Ti-terminated TiN(111) (what changes is the other conductor, and with it the match of the lattices)", "Sharp joins with Al-terminated CuAl2(110) (what changes is the other conductor, and with it the match of the lattices)"], "method": {"structure": "Plane-wave PAW r²SCAN in our DFT code, at 0 K, with a smooth cutoff centred on 510 eV and no spin–orbit coupling. The slab has 301 atoms and 145 Å², with vacuum beyond it and a dipole correction. Its crystals share one plane lattice, at which each bulk was relaxed along the normal. Each lead's outer planes keep that bulk's spacing, and the upper ones move as one block. The rest was relaxed with 8 k-points in the plane and 0.2 eV of Gaussian smearing, with spin. The candidate forms were ranked without spin, and only the lowest few were tried with it.", "search": "The learned potentials PET-MAD-XS and PET-MAD proposed forms, in 405 relaxations and short anneals. Those varied each crystal's translation and twin, and the number of each lead's atoms at its face (by whole formula units), which come from or go to its bulk. 2 of 2 independent searches ended within 0.01 J/m² of PET-MAD's lowest. r²SCAN relaxed 5 forms, and a further search followed. It held a compound lead's face at a fixed, higher count of atoms, in 14 separate runs on the same potentials, with 555 relaxations and anneals in all. Added atoms could reach further out by their own volume, but forms whose first layers mixed were set aside. Searches like the first, with that room, went on from its lowest forms for 675 more. r²SCAN relaxed 15 new forms, and the lowest of all is given. The faces, their terminations and orientation, and the repeat were chosen, and not searched. The interfaces were kept sharp, so mixing and reaction weren't tried.", "resistance": "Landauer transmission at zero bias between two semi-infinite perfect crystals, from plane-wave PAW DFT in our DFT code, in r²SCAN, PBEsol and LAK (the meta-GGA of Lebeda, Aschebrock and Kümmel), all on one structure. The junction's potential comes from a slab of 558 atoms, with about 15 Å or more of each crystal, k-points that span 38 Å or more, a Gaussian smearing of 0.1 eV and no search for lower electronic states. Each crystal's potential comes from a bulk run of its own. The plane waves fade out smoothly around 510 eV in r²SCAN, 480 eV in PBEsol and 570 eV in LAK. The conductance per area, G, is averaged over the electrons' energies at 300 K, with the atoms at rest, and is summed over 52 inequivalent k-points in r²SCAN, on a fixed mesh of 10×10. With G₁ and G₂ the perfect crystals' ballistic conductances, the specific resistance is 1/G − (1/G₁ + 1/G₂)/2, a formula that takes the arriving electrons' directions to be randomised. 1 fΩ m² is 10⁻¹⁵ Ω m².", "adhesion": "The work of adhesion parts two materials. A bare lead is left with a perfect, pure face, for which any atoms come from or go to its bulk. Each half keeps the stack's plane lattice, and was shaken and relaxed by r²SCAN, with no search for reconstructions. The energies are single points with 12 k-points and 0.15 eV of smearing, extrapolated to none, each with a search for lower electronic states, which tries other magnetic orders in r²SCAN only. PBEsol and RPBE use r²SCAN's structures, scaled evenly to their own mean volume of the two leads."}, "checks_and_errors": {"resistance": "This method missed its lab check. On sharp joins of 27 pairs of elemental metals, the main method differed from the resistances measured in cold, mostly sputtered multilayers by a factor of 1.8 on average, with 16 too high, and several off by over threefold. A magnet counted by a quarter of the sum of its two spins' resistances. Without the 4 pairs that mix most in those samples the mean factor was 1.6. Where two pairs' measurements differ by over 75%, it ordered them rightly 83% of the time. Through a layer of h-BN it was many orders of magnitude under the one measurement, whose transferred sheet may not have been in clean contact. We found no usable measurement for a conducting liner, a residue or a compound's join. As a second code, SIESTA with TBtrans repeated 88 of our smaller junctions in PBEsol, on the same structures and by the same formula. Of those, 53 had a liner or residue, and 81 were drawn at random. It gave no result on 2 more. It hadn't finished 2 more. Our DFT code's whole resistance differed from SIESTA's by a median 1.9%, and by at most 17%.", "adhesion": "Works of adhesion missed our lab check, on 12 similar pairs, nearly all with Cu. Clean cells at 0 K differed from the measurements, most of which were made hot, by 99% of their size on average (10 too high).", "our_tests_of_these_stacks": "In 12 stacks, longer leads with refined k-points moved the resistance by under 4%, but by 9% through graphene. In eight, denser k-points moved the work by under 1%. Relaxing 4 Å more of each lead moved the work by up to 3%, and the resistance by up to 4% in six joins and by 5, 9 and 21% through three crystalline films. In 12 joins drawn at random, a search of twice the effort from another seed found a form over 0.01 J/m² lower once, by 0.02 J/m². Another orientation can change both values far more. ", "limits": "A real join is often rough, mixed or contaminated. A small repeat has no widely spaced misfit dislocations, and fixes the crystals' orientation and strain."}, "layers_in_r²SCAN": {"lower TiN": {"crystal": "rock salt", "surface_cells": 19, "principal_strains_in_the_plane_percent": [-0.3, -1.3], "strain_along_the_normal_percent": 0.5}, "upper CuAl2": {"crystal": "θ phase", "surface_cells": 7, "principal_strains_in_the_plane_percent": [1.4, 0.3], "strain_along_the_normal_percent": -0.7, "least_angle_between_its_closest_rows_of_metal_atoms_and_those_of_the_crystal_below_deg": 10}, "atoms_added_to_the_lower_and_the_upper_lead's_perfect_face": [0, 18]}, "resistance": {"by_method": {"r²SCAN": {"specific_resistance_fOhm_m2": 2.77, "conductance_per_fOhm_m2": 0.27, "perfect_crystal's_ballistic_conductance_per_fOhm_m2": {"lower TiN": 1.32, "upper CuAl2": 0.909}, "percent_of_channels_reflected": {"lower TiN": 79.5, "upper CuAl2": 70.3}, "percent_that_must_reflect_for_want_of_a_channel_at_the_same_wavevector_of_this_cell": {"lower TiN": 31.0, "upper CuAl2": 0.0}, "change_in_the_resistance_on_every_other_k_point_percent": -1.5}, "PBEsol": {"specific_resistance_fOhm_m2": 2.86, "conductance_per_fOhm_m2": 0.2648, "perfect_crystal's_ballistic_conductance_per_fOhm_m2": {"lower TiN": 1.32, "upper CuAl2": 0.938}, "percent_of_channels_reflected": {"lower TiN": 79.9, "upper CuAl2": 71.8}, "percent_that_must_reflect_for_want_of_a_channel_at_the_same_wavevector_of_this_cell": {"lower TiN": 29.0, "upper CuAl2": 0.0}, "change_in_the_resistance_on_every_other_k_point_percent": -1.8}, "LAK": {"specific_resistance_fOhm_m2": 2.69, "conductance_per_fOhm_m2": 0.2755, "perfect_crystal's_ballistic_conductance_per_fOhm_m2": {"lower TiN": 1.32, "upper CuAl2": 0.891}, "percent_of_channels_reflected": {"lower TiN": 79.1, "upper CuAl2": 69.1}, "percent_that_must_reflect_for_want_of_a_channel_at_the_same_wavevector_of_this_cell": {"lower TiN": 32.0, "upper CuAl2": 0.0}, "change_in_the_resistance_on_every_other_k_point_percent": -0.5}}, "range_across_methods_as_percent_of_their_mean": 6.3, "what_it_adds_to_a_via_of_10_by_10_nm_in_r²SCAN_ohm": 27.7, "specific_resistance_if_the_join_scattered_every_electron_at_random_from_r²SCAN's_leads_fOhm_m2": 0.93}, "adhesion": {"lower TiN | upper CuAl2": {"work_of_adhesion_J_m2": {"r²SCAN": 3.6, "PBEsol": 3.78, "RPBE": 3.08}, "work_functions_of_the_parted_faces_in_r²SCAN_eV": {"lower half": 4.5, "upper half": 4.4}}}, "other_low_forms": [{"r²SCAN_energy_over_the_given_form_J_m2": 0.014, "r²SCAN_specific_resistance_fOhm_m2": 2.75, "doubts": ["Some of these results are doubtful; see the notes after them."], "notes_on_the_results": {"doubts": ["In r²SCAN: a crystal's potential in the slab strays from its bulk's by over 0.15 eV somewhere, so the slab may be too short."]}}], "with_copper_for_comparison": {"Ti-terminated TiN(111) | Cu(111)": {"specific_resistance_fOhm_m2": {"r²SCAN": 1.45, "PBEsol": 1.51, "LAK": 1.43}, "work_of_adhesion_J_m2": {"r²SCAN": 3.71, "PBEsol": 3.91, "RPBE": 3.04}}, "Cu(111) | Al-terminated CuAl2(110)": {"work_of_adhesion_J_m2": {"r²SCAN": 2.43, "PBEsol": 2.59, "RPBE": 1.79}}}, "bonds_and_charges_in_r²SCAN": {"lower TiN | upper CuAl2": {"spacing_of_the_two_first_layers_A": 2.21, "their_ranges_of_heights_A": [0.13, 0.42], "pairs_of_the_two_materials": {"N-Al": {"shortest_A": 3.64}, "N-Cu": {"shortest_A": 3.38}, "Ti-Al": {"shortest_A": 2.68, "within_3.19_A": {"per_nm2": 35.2, "mean_A": 2.82}}, "Ti-Cu": {"shortest_A": 2.56, "within_3.32_A": {"per_nm2": 4.1, "mean_A": 2.72}}}, "atoms_at_the_interface": {"lower TiN": {"Ti": {"atoms": 19, "mean_hirshfeld_moment_muB": 0.06}}, "upper CuAl2": {"Al": {"atoms": 17, "mean_hirshfeld_moment_muB": 0.0}, "Cu": {"atoms": 2, "mean_hirshfeld_moment_muB": 0.01}}}}, "the leads' deeper relaxed planes": {"lower TiN": {"N": {"atoms": 38, "mean_hirshfeld_moment_muB": 0.01}, "Ti": {"atoms": 38, "mean_hirshfeld_moment_muB": 0.07}}, "upper CuAl2": {"Al": {"atoms": 28, "mean_hirshfeld_moment_muB": 0.0}, "Cu": {"atoms": 14, "mean_hirshfeld_moment_muB": 0.0}}}}, "notes": ["The given form has 18 atoms added to the upper CuAl2's perfect face. That takes diffusion, so a real interface needn't reach it. ", "The upper CuAl2 is Al-terminated as cut and when bare, but here its first layer is 17 Al + 2 Cu.", "In r²SCAN, PBEsol and LAK: a crystal's potential in the slab strays from its bulk's by over 0.15 eV somewhere, so the slab may be too short.", "r²SCAN found moments of up to 1.0 μB in the stack and 1.0 μB in the lower half, counting the slab's far faces.", "PBEsol found moments of up to 0.8 μB in the stack and 0.8 μB in the lower half, counting the slab's far faces.", "RPBE found moments of up to 0.8 μB in the stack and 0.9 μB in the lower half, counting the slab's far faces.", "The first layer of a lead with added atoms, whose spacing is given, ends at the widest gap in height that begins within 1 Å of its outermost atom."], "structure": {"about": "The relaxed slab. Its first 76 atoms and its next 49 are perfect crystal, which the lower and the upper lead continue.", "cell_A": [[12.9287, 0.0, 0.0], [-6.5787, 11.2119, 0.0], [0.0, 0.0, 35.0]], "atoms_A": [["N", -1.467, 10.633, 10.185], ["N", 0.933, 8.863, 10.185], ["N", 3.333, 7.093, 10.185], ["N", 5.732, 5.322, 10.185], ["N", 8.132, 3.552, 10.185], ["N", 10.532, 1.782, 10.185], ["N", 0.003, 0.012, 10.185], ["N", -4.177, 9.453, 10.185], ["N", -1.777, 7.683, 10.185], ["N", 0.623, 5.912, 10.185], ["N", 3.022, 4.142, 10.185], ["N", 5.422, 2.372, 10.185], ["N", 7.822, 0.602, 10.185], ["N", 3.643, 10.043, 10.185], ["N", 6.042, 8.273, 10.185], ["N", 8.442, 6.503, 10.185], ["N", -2.087, 4.732, 10.185], ["N", 0.313, 2.962, 10.185], ["N", 2.712, 1.192, 10.185], ["Ti", 6.119, 0.8, 8.957], ["Ti", 1.94, 10.242, 8.957], ["Ti", 4.34, 8.471, 8.957], ["Ti", 6.739, 6.701, 8.957], ["Ti", 9.139, 4.931, 8.957], ["Ti", -1.39, 3.161, 8.957], ["Ti", 1.01, 1.39, 8.957], ["Ti", -3.169, 10.832, 8.957], ["Ti", -0.77, 9.062, 8.957], ["Ti", 1.63, 7.291, 8.957], ["Ti", 4.029, 5.521, 8.957], ["Ti", 6.429, 3.751, 8.957], ["Ti", 8.829, 1.98, 8.957], ["Ti", 11.228, 0.21, 8.957], ["Ti", 7.049, 9.652, 8.957], ["Ti", -3.48, 7.881, 8.957], ["Ti", -1.08, 6.111, 8.957], ["Ti", 1.32, 4.341, 8.957], ["Ti", 3.719, 2.571, 8.957], ["N", 0.237, 10.44, 7.728], ["N", 2.637, 8.67, 7.728], ["N", 5.037, 6.9, 7.728], ["N", 7.436, 5.13, 7.728], ["N", 9.836, 3.359, 7.728], ["N", -0.693, 1.589, 7.728], ["N", -4.872, 11.03, 7.728], ["N", -2.473, 9.26, 7.728], ["N", -0.073, 7.49, 7.728], ["N", 2.327, 5.72, 7.728], ["N", 4.726, 3.949, 7.728], ["N", 7.126, 2.179, 7.728], ["N", 9.526, 0.409, 7.728], ["N", 5.347, 9.85, 7.728], ["N", 7.746, 8.08, 7.728], ["N", -2.783, 6.31, 7.728], ["N", -0.383, 4.539, 7.728], ["N", 2.017, 2.769, 7.728], ["N", 4.416, 0.999, 7.728], ["Ti", 7.823, 0.607, 6.5], ["Ti", 3.644, 10.049, 6.5], ["Ti", 6.044, 8.279, 6.5], ["Ti", 8.443, 6.508, 6.5], ["Ti", -2.086, 4.738, 6.5], ["Ti", 0.314, 2.968, 6.5], ["Ti", 2.714, 1.197, 6.5], ["Ti", -1.465, 10.639, 6.5], ["Ti", 0.934, 8.869, 6.5], ["Ti", 3.334, 7.098, 6.5], ["Ti", 5.733, 5.328, 6.5], ["Ti", 8.133, 3.558, 6.5], ["Ti", 10.533, 1.788, 6.5], ["Ti", 0.004, 0.017, 6.5], ["Ti", -4.175, 9.459, 6.5], ["Ti", -1.776, 7.689, 6.5], ["Ti", 0.624, 5.918, 6.5], ["Ti", 3.024, 4.148, 6.5], ["Ti", 5.423, 2.378, 6.5], ["Al", -0.703, 4.184, 25.569], ["Al", 7.592, 5.785, 25.569], ["Al", 2.958, 7.387, 25.569], ["Al", -1.676, 8.989, 25.569], ["Al", 6.619, 10.59, 25.569], ["Al", 8.564, 0.98, 25.569], ["Al", 3.93, 2.582, 25.569], ["Al", 0.234, 6.807, 26.923], ["Al", -4.4, 8.408, 26.923], ["Al", 3.895, 10.01, 26.923], ["Al", 5.84, 0.4, 26.923], ["Al", 1.206, 2.001, 26.923], ["Al", 9.501, 3.603, 26.923], ["Al", 4.867, 5.205, 26.923], ["Al", 2.021, 4.764, 26.923], ["Al", -2.613, 6.366, 26.923], ["Al", 5.682, 7.967, 26.923], ["Al", 1.048, 9.569, 26.923], ["Al", -3.585, 11.171, 26.923], ["Al", 11.288, 1.561, 26.923], ["Al", 6.655, 3.162, 26.923], ["Al", 2.958, 7.387, 28.277], ["Al", -1.676, 8.989, 28.277], ["Al", 6.619, 10.59, 28.277], ["Al", 8.564, 0.98, 28.277], ["Al", 3.93, 2.582, 28.277], ["Al", -0.703, 4.184, 28.277], ["Al", 7.592, 5.785, 28.277], ["Cu", 5.275, 6.586, 29.031], ["Cu", 0.641, 8.188, 29.031], ["Cu", -3.993, 9.79, 29.031], ["Cu", 10.881, 0.179, 29.031], ["Cu", 6.247, 1.781, 29.031], ["Cu", 1.614, 3.383, 29.031], ["Cu", 9.909, 4.984, 29.031], ["Cu", 3.444, 4.984, 29.031], ["Cu", -1.19, 6.586, 29.031], ["Cu", 7.105, 8.188, 29.031], ["Cu", 2.472, 9.79, 29.031], ["Cu", 4.417, 0.179, 29.031], ["Cu", -0.217, 1.781, 29.031], ["Cu", 8.078, 3.383, 29.031], ["Al", 1.127, 5.785, 29.785], ["Al", -3.506, 7.387, 29.785], ["Al", 4.789, 8.989, 29.785], ["Al", 0.155, 10.59, 29.785], ["Al", 2.1, 0.98, 29.785], ["Al", 10.395, 2.582, 29.785], ["Al", 5.761, 4.184, 29.785], ["Ti", 1.013, 1.4, 16.261], ["Ti", -3.184, 10.828, 16.272], ["Ti", -0.771, 9.04, 16.298], ["Ti", 1.64, 7.274, 16.302], ["Ti", 4.048, 5.481, 16.274], ["Ti", 6.446, 3.739, 16.31], ["Ti", 8.822, 1.982, 16.307], ["Ti", 11.201, 0.212, 16.214], ["Ti", 7.027, 9.666, 16.343], ["Ti", -3.489, 7.86, 16.259], ["Ti", -1.077, 6.09, 16.225], ["Ti", 1.319, 4.348, 16.279], ["Ti", 3.718, 2.539, 16.267], ["Ti", 6.121, 0.795, 16.25], ["Ti", 1.951, 10.246, 16.286], ["Ti", 4.331, 8.448, 16.3], ["Ti", 6.749, 6.677, 16.273], ["Ti", 9.137, 4.907, 16.283], ["Ti", -1.395, 3.131, 16.298], ["N", -4.887, 11.021, 15.149], ["N", -2.478, 9.252, 15.142], ["N", -0.065, 7.483, 15.139], ["N", 2.339, 5.707, 15.138], ["N", 4.734, 3.921, 15.134], ["N", 7.13, 2.174, 15.126], ["N", 9.51, 0.41, 15.121], ["N", 5.34, 9.838, 15.147], ["N", 7.733, 8.088, 15.158], ["N", -2.791, 6.285, 15.129], ["N", -0.39, 4.522, 15.127], ["N", 2.009, 2.771, 15.128], ["N", 4.415, 0.98, 15.116], ["N", 0.233, 10.416, 15.141], ["N", 2.632, 8.658, 15.136], ["N", 5.041, 6.883, 15.137], ["N", 7.439, 5.113, 15.132], ["N", 9.832, 3.349, 15.133], ["N", -0.692, 1.585, 15.114], ["Ti", 2.711, 1.186, 13.896], ["Ti", -1.472, 10.621, 13.901], ["Ti", 0.928, 8.854, 13.911], ["Ti", 3.336, 7.084, 13.913], ["Ti", 5.736, 5.313, 13.904], ["Ti", 8.127, 3.548, 13.911], ["Ti", 10.523, 1.785, 13.892], ["Ti", 0.007, 0.0, 13.912], ["Ti", -4.187, 9.452, 13.912], ["Ti", -1.78, 7.682, 13.908], ["Ti", 0.631, 5.913, 13.897], ["Ti", 3.021, 4.135, 13.899], ["Ti", 5.419, 2.37, 13.898], ["Ti", 7.825, 0.591, 13.899], ["Ti", 3.64, 10.03, 13.896], ["Ti", 6.041, 8.274, 13.915], ["Ti", 8.444, 6.496, 13.893], ["Ti", -2.092, 4.726, 13.894], ["Ti", 0.304, 2.965, 13.894], ["N", -3.173, 10.826, 12.656], ["N", -0.769, 9.054, 12.656], ["N", 1.633, 7.286, 12.658], ["N", 4.031, 5.517, 12.658], ["N", 6.43, 3.744, 12.656], ["N", 8.822, 1.975, 12.654], ["N", 11.226, 0.204, 12.653], ["N", 7.046, 9.646, 12.661], ["N", -3.482, 7.879, 12.657], ["N", -1.08, 6.106, 12.654], ["N", 1.322, 4.338, 12.654], ["N", 3.719, 2.563, 12.654], ["N", 6.116, 0.792, 12.654], ["N", 1.937, 10.235, 12.657], ["N", 4.34, 8.463, 12.659], ["N", 6.735, 6.696, 12.659], ["N", 9.134, 4.925, 12.655], ["N", -1.392, 3.156, 12.651], ["N", 1.006, 1.384, 12.653], ["Ti", 4.413, 0.992, 11.42], ["Ti", 0.238, 10.435, 11.42], ["Ti", 2.634, 8.667, 11.427], ["Ti", 5.036, 6.897, 11.424], ["Ti", 7.435, 5.125, 11.422], ["Ti", 9.839, 3.355, 11.424], ["Ti", -0.696, 1.581, 11.42], ["Ti", -4.876, 11.021, 11.422], ["Ti", -2.475, 9.252, 11.425], ["Ti", -0.075, 7.483, 11.421], ["Ti", 2.326, 5.712, 11.421], ["Ti", 4.726, 3.943, 11.422], ["Ti", 7.126, 2.173, 11.422], ["Ti", 9.521, 0.401, 11.416], ["Ti", 5.345, 9.845, 11.424], ["Ti", 7.742, 8.075, 11.425], ["Ti", -2.786, 6.306, 11.42], ["Ti", -0.381, 4.53, 11.419], ["Ti", 2.02, 2.765, 11.421], ["Al", 8.545, 6.475, 18.531], ["Al", -1.687, 8.935, 20.338], ["Al", 6.755, 10.497, 20.166], ["Al", 7.746, 0.609, 18.496], ["Cu", 1.632, 3.43, 20.568], ["Cu", 2.88, 7.429, 20.803], ["Cu", 0.581, 8.155, 20.738], ["Cu", -3.965, 9.754, 20.886], ["Cu", 10.961, 0.172, 20.498], ["Cu", 4.403, 0.151, 20.638], ["Cu", -0.092, 1.712, 20.604], ["Cu", 8.682, 1.231, 20.619], ["Cu", 5.225, 6.684, 20.563], ["Cu", -1.257, 6.501, 20.539], ["Cu", 7.172, 8.161, 20.63], ["Cu", 2.388, 9.875, 20.491], ["Cu", 6.318, 1.768, 20.578], ["Al", 10.507, 2.561, 21.501], ["Al", 5.708, 4.119, 21.31], ["Al", 1.068, 5.762, 21.488], ["Al", -3.567, 7.211, 21.342], ["Al", 4.749, 9.028, 21.348], ["Al", 0.212, 10.663, 21.386], ["Al", 2.175, 1.007, 21.516], ["Al", -1.683, 5.208, 22.695], ["Al", 6.655, 6.842, 22.737], ["Al", 2.001, 8.509, 22.779], ["Al", -2.531, 10.02, 22.826], ["Al", 12.292, 0.407, 22.724], ["Al", 7.618, 2.058, 22.726], ["Al", 3.036, 3.642, 22.698], ["Al", 0.241, 3.114, 22.709], ["Al", 8.479, 4.722, 22.733], ["Al", 3.877, 6.351, 22.771], ["Al", -0.787, 7.904, 22.777], ["Al", -5.464, 9.571, 22.81], ["Al", 2.929, 11.169, 22.685], ["Al", 4.869, 1.528, 22.708], ["Al", 1.116, 5.789, 24.147], ["Al", -3.507, 7.375, 24.06], ["Al", 4.804, 9.005, 24.074], ["Al", 0.156, 10.602, 24.079], ["Al", 2.107, 0.97, 24.153], ["Al", 10.399, 2.585, 24.167], ["Al", 5.753, 4.174, 24.049], ["Cu", 3.442, 4.972, 24.831], ["Cu", -1.196, 6.576, 24.842], ["Cu", 7.108, 8.175, 24.842], ["Cu", 2.484, 9.805, 24.828], ["Cu", 4.418, 0.187, 24.85], ["Cu", -0.209, 1.781, 24.831], ["Cu", 8.068, 3.387, 24.805], ["Cu", 1.615, 3.378, 24.808], ["Cu", 9.908, 4.989, 24.83], ["Cu", 5.276, 6.578, 24.822], ["Cu", 0.641, 8.201, 24.847], ["Cu", -3.989, 9.773, 24.85], ["Cu", 10.878, 0.189, 24.826], ["Cu", 6.244, 1.781, 24.83], ["Al", 5.803, 5.274, 18.537], ["Cu", -0.314, 0.578, 18.323], ["Al", -4.021, 9.267, 18.501], ["Cu", 7.459, 5.652, 20.594], ["Cu", 3.918, 2.571, 20.422], ["Cu", -1.935, 7.48, 18.344], ["Cu", -0.736, 4.141, 20.564], ["Al", -1.463, 10.733, 18.386], ["Al", 8.079, 3.545, 18.746], ["Al", 0.45, 6.143, 18.595], ["Al", 0.278, 3.049, 18.47], ["Al", 3.406, 6.931, 18.504], ["Al", 5.4, 2.377, 18.423], ["Al", 1.097, 8.889, 18.491], ["Cu", 9.718, 4.785, 20.552], ["Al", 5.976, 8.151, 18.487], ["Al", 3.822, 10.038, 18.454], ["Cu", 3.442, 5.064, 20.597], ["Al", 2.979, 4.01, 18.445], ["Al", 10.445, 1.8, 18.584], ["Al", -2.014, 4.776, 18.443], ["Al", 2.611, 1.078, 18.618]]}, "run_times": ["r²SCAN relaxation of a bulk crystal, in our DFT code (2 atoms): 5 s on 8 vCPUs (AMD EPYC).", "r²SCAN relaxation of a bulk crystal, in our DFT code (6 atoms): 15 s on 16 vCPUs (AMD EPYC).", "r²SCAN relaxation of the bulk crystals on their common plane lattice, in our DFT code (2 atoms): 70 s on 16 vCPUs (Intel Xeon).", "search for the stack's forms with the learned potentials PET-MAD-XS and PET-MAD, 4 runs (283 to 301 atoms): 1,928 to 5,086 s each on 16 vCPUs (AMD EPYC, Intel Xeon).", "r²SCAN relaxation of the stack, in our DFT code, 25 runs (280 to 304 atoms): 50 to 121 s each on one H100.", "r²SCAN single point of a strained bulk crystal, in our DFT code (6 atoms): 68 s on 16 vCPUs (AMD EPYC).", "search at one count of a lead's atoms with the learned potentials PET-MAD-XS and PET-MAD, 14 runs (283 to 310 atoms): 256 to 2,622 s each on 16 vCPUs (AMD EPYC, Intel Xeon).", "r²SCAN single point, in our DFT code, 13 runs (112 to 301 atoms): 46 to 898 s each on one H100.", "r²SCAN relaxation of one of the parted halves, in our DFT code, 3 runs (112 to 171 atoms): 21 to 58 s each on one H100.", "PBEsol relaxation of a bulk crystal, in our DFT code, 2 runs (2 to 6 atoms): 7 to 13 s each on 16 vCPUs (AMD EPYC).", "PBEsol single point, in our DFT code, 4 runs (112 to 301 atoms): 26 to 83 s each on one H100.", "RPBE relaxation of a bulk crystal, in our DFT code, 2 runs (2 to 6 atoms): 6 to 21 s each on 16 vCPUs (AMD EPYC, Intel Xeon 6975P-C).", "RPBE single point, in our DFT code, 4 runs (112 to 301 atoms): 26 to 98 s each on one H100.", "PBEsol single point of a strained bulk crystal, in our DFT code (6 atoms): 41 s on 16 vCPUs (AMD EPYC).", "RPBE single point of a strained bulk crystal, in our DFT code (6 atoms): 61 s on 16 vCPUs (AMD EPYC).", "r²SCAN transmission in our DFT code, 3 runs (540 to 558 atoms): 624 to 726 s each on one H100.", "PBEsol transmission in our DFT code, 2 runs (540 to 558 atoms): 348 to 563 s each on one H100.", "LAK transmission in our DFT code, 2 runs (540 to 558 atoms): 869 to 884 s each on one H100."]}